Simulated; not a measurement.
{"formula": "ScTiGa", "space_group": "P4/nmm", "property": "magnetic moments under pressure", "method": {"name": "r²SCAN, from cells of slightly less and more volume with the shape and atoms relaxed, at 0 K", "program": "dft", "known_error": "In our tests of r²SCAN on three strongly magnetic metals, the net moment's fall with pressure was within 12% of the measured one in two of them, but three times too small in YFe₂, and in 29 crystals whose d ln m/d ln V was 1 or more, another meta-GGA found no magnetic order in half, and typically differed by a factor of two in the rest."}, "notes": ["The remaining notes are on the crystal's structure and ground state.", "r²SCAN can give a metal moments that are too large, or that the real one lacks, and can choose the wrong order."], "values": {"log_moment_slope_with_log_volume": 0.72, "hydrostatic_bulk_modulus_GPa": 90.2}, "structure": {"origin_choice": 2, "cell": {"a": 3.916, "c": 7.47}, "sites": [["Sc", "2c", 0.25, 0.25, 0.3463], ["Ti", "2a", 0.75, 0.25, 0], ["Ga", "2c", 0.25, 0.25, 0.7394]], "relaxed_in": "r²SCAN", "starting_structure": "a calculated one from the Alexandria database"}, "ground_state": {"method": "r²SCAN", "program": "dft", "energy_above_hull_meV_per_atom": 10, "magnetic_order": "ferromagnetic"}, "notes_on_the_results": {"notes": ["With 2% less and more volume (steps of 0.02 in ln V), and the shape and atoms relaxed, in the same magnetic order, the pressure changes by +1.88 and −1.73 GPa, which is a bulk modulus of 90.2 GPa. Each 1% of volume changes a by 0.34% and c by 0.31%.", "The integral of the spin density's size, which is 0.34 μB per atom, changes by −1.43% when squeezed and by +1.43% when stretched, so d ln m/d ln V is 0.72. The net moment changes by −0.012 and +0.011 μB per formula unit."]}, "run_times": {"this_property": ["r²SCAN relaxation in a fixed cell, 5 runs (6 atoms, 810 k-points, spin-polarised): from 9 s (2 steps) to 16 s (4 steps) on 16 vCPUs (AMD EPYC), summing to 57 s."]}}